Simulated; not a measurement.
{"formula": "ScMgCu2Ga2", "space_group": "P-3m1", "property": "optical response and colour of a metal", "method": {"name": "r²SCAN", "program": "dft", "known_error": "In our tests on 21 metals, its reflectance near 633 nm missed the measured one by 4 percentage points in the median, but by 19 to 28 in copper, TiN and AuAl₂, and in an earlier test by 38 in VN."}, "notes": ["The spectrum is that of independent particles, without local fields or spin–orbit coupling. The free electrons' damping isn't calculated, but taken as 0.1 eV. The transitions between bands are smeared by 0.1 eV, and their lifetimes, which would smooth peaks and dips, are left out.", "A reflectance is a flat surface's at normal incidence, and the colour is that of its mirror reflection in daylight. They and ε are means over polarisations. The film is free-standing and has that mean ε, and the sunlight is AM1.5G. The sphere is far smaller than the wavelength, and a value for a range is a mean over photon energy. The dip is the lowest clear local minimum from 390 to 750 nm, and its place is only rough.", "r²SCAN puts the filled d bands of Cu too high, so any transitions from them begin too low, in a true metal by some tenths of an eV.", "The lowest plasmon is taken as the first energy at which ε₁ rises through zero with an ε₂ under 2, or under 5 if that zero is sharp. The strongest peak of energy loss can lie far higher. Over 8 eV ε₁ often grazes zero, so the plasmon can be many eV wide, and another zero could have counted. Its energy hasn't been tested against measurement."], "structure": {"cell": {"a": 4.25, "c": 6.131}, "sites": [["Sc", "1a", 0, 0, 0], ["Mg", "1b", 0, 0, 0.5], ["Cu", "2d", "1/3", "2/3", 0.2427], ["Ga", "2d", "1/3", "2/3", 0.7598]], "relaxed_in": "r²SCAN", "starting_structure": "a calculated one from the Alexandria database"}, "values": {"unscreened_plasma_energy_of_free_electrons_eV": 5.86, "least_unscreened_plasma_energy_over_polarisations_eV": 5.28, "polarisation_of_plasmon_and_onset": "along c", "lowest_plasmon_eV": 13.76, "interband_onset_eV": null, "reflectance_percent": {"450 nm": 48, "550 nm": 48, "633 nm": 53, "650 nm": 53}, "permittivity_at_633_nm": {"ε1": -3.8, "ε2": 15}, "dip_in_reflectance": {"wavelength_nm": 490, "reflectance_percent": 42}, "interband_ε2": {"0.5 eV": 52, "0.75 eV": 27, "1 eV": 17, "1.25 eV": 15, "1.5 eV": 15, "2 eV": 14, "3 eV": 14, "5 eV": 8.2}, "plasmonic_quality_−ε1/ε2_at_633_nm": 0.26, "colour_CIELAB": {"L*": 75, "a*": 6, "b*": 2, "C*": 6}, "sunlight_absorbed_by_an_opaque_piece_percent": 39, "daylight_through_a_10_nm_film_percent": 37, "width_of_hyperbolic_range_eV": 0.0, "absorption_of_a_small_sphere_in_water_um2_per_um3": {"400 to 700 nm": 17, "700 to 1350 nm": 7.4}, "mean_interband_ε2_from_800_to_2500_nm": 22}, "ground_state": {"method": "r²SCAN", "program": "dft", "energy_above_hull_meV_per_atom": 51, "magnetic_order": "none"}, "notes_on_the_results": {"notes": ["The free electrons' plasma energy is 5.86 eV (5.3 across c and 6.9 along c). The plasmon is given for light polarised along c, where the crystal conducts best. With the transitions between bands, the lowest plasmon lies at 13.76 eV, where that polarisation's ε₁ rises through zero and ε₂, with the free electrons' part, is 0.52.", "Up to 8 eV, the mean ε₂ of the transitions between bands has a local peak of 15 at 3.3 eV. For light polarised along c, the ε₂ of the transitions between bands is already over 1 at 0.3 eV, the lowest energy that is looked at, so no onset is given. A clear window, in which it stays under 1 just above the plasmon, is looked for only where the plasmon lies under 5 eV.", "At 633 nm, by axis, ε is −0.29 + 12i across c and −11 + 20i along c. Depending on the polarisation, it reflects 46% across c and 66% along c, a contrast of 20 points.", "Between 0.5 and 5 eV, a small sphere of it in water absorbs with its most prominent peak at 2.30 eV, where its cross-section for each volume is 19 μm² per μm³ and ε is 1.7 + 8.9i for the polarisation that absorbs most. By 5 eV that cross-section has risen further, to 65. The sphere's plasmon needs ε₁ near −3.5 and a small ε₂.", "From 2.16 eV to 3.35 eV, ε₁ is negative for one polarisation and positive for another. But to count as hyperbolic it has to be larger in size than ε₂ in both, and no such range is 0.05 eV wide. Within that stretch it comes nearest at 2.51 eV, where ε is 6.1 + 8.1i across c and −7.1 + 9.6i along c."]}, "run_times": {"this_property": ["r²SCAN single point with independent-particle optics (6 atoms, 700 k-points, 79 bands, k·p interpolation between the k-points): 51 s on 4 vCPUs (AMD EPYC)."]}}